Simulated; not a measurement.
{"formula": "TaCo3In2", "space_group": "P4/mmm", "property": "plasma frequency and Fermi velocity", "method": {"name": "r²SCAN", "program": "The DFT code and BoltzTraP2 26.3.1", "known_error": "In our tests on 28 metals, its plasma frequencies missed the measured ones by 13% in the median and were mostly too high, most of all in the magnets Fe and FeSn, at 1.7 and 2.6 times the measured."}, "notes": ["BoltzTraP2 interpolated the bands from 312 irreducible k-points. The sums over the Fermi surface are at 300 K, without spin–orbit coupling. The plasma frequency is Drude's, unscreened. All electrons are taken to have one mean free path λ, which isn't calculated. Correlations that make electrons heavier are left out.", "These are the figures of the magnetic order that is given, and can change much with that order.", "The remaining notes are on the crystal's structure and ground state.", "r²SCAN puts the magnetic metals Cr, Fe and Co too low in energy beside many of their compounds, so one that has been made can seem unstable, most of all where that element is among its competing phases.", "r²SCAN can give a metal moments that are too large, or that the real one lacks, and can choose the wrong order."], "structure": {"cell": {"a": 3.115, "c": 9.208}, "sites": [["Ta", "1a", 0, 0, 0], ["Co", "1d", 0.5, 0.5, 0.5], ["Co", "2h", 0.5, 0.5, 0.1483], ["In", "2g", 0, 0, 0.3321]], "relaxed_in": "r²SCAN", "starting_structure": "a guess, made by putting other elements into a known structure and scaling its cell"}, "values": {"plasma_frequency_eV": 2.97, "rms_fermi_velocity_1e5_m_per_s": 3.94, "resistivity_times_mean_free_path_1e-16_ohm_m2": 23.8, "lowest_plasma_frequency_eV": 1.32, "highest_plasma_frequency_eV": 3.51, "resistivity_times_mean_free_path_along_best_axis_1e-16_ohm_m2": 17.1, "resistivity_times_mean_free_path_along_worst_axis_1e-16_ohm_m2": 112}, "ground_state": {"method": "r²SCAN", "program": "dft", "energy_above_hull_meV_per_atom": 89, "magnetic_order": "antiferromagnetic"}, "notes_on_the_results": {"notes": ["The plasma frequency is 3.51 eV in the ab plane and 1.32 along c, with a root mean square of 2.97. On their own k-mesh, these sums have 0.32 states per eV and atom at the Fermi level.", "The resistivity times λ is 17.1 × 10⁻¹⁶ Ω m² in the ab plane and 112 along c, with a harmonic mean of 23.8."]}, "run_times": {"this_property": ["r²SCAN single point with band energies, 5 runs (12 atoms, 512 k-points, spin-polarised): from 21 s (bands at 63 k-points) to 55 s (bands at 320 k-points) on 16 vCPUs (AMD EPYC), summing to 3.0 min.", "BoltzTraP2, band interpolation and Boltzmann transport, 3 runs (12 atoms, 16 bands): from 6 s (135 irreducible k-points) to 8 s (312 irreducible k-points) on 4 vCPUs (AMD EPYC), summing to 21 s.", "Together these used 49 vCPU-minutes."]}}